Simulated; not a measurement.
{"formula": "Bi2MgO6", "space_group": "P4_2/mnm", "property": "point defect", "of": {"defect": "interstitial H"}, "method": {"name": "HSE06 supercell at one k-point, with the atoms held where r²SCAN left them after a search in PBEsol, and corrected for its size", "program": "VASP 6.6.1, with our DFT code for the band gap and the permittivities, and pydefect 0.10.1 for the correction", "known_error": "Hydrogen's levels were 0.09 eV from measured ones on average in eight semiconductors."}, "notes": ["A shallow level's depth isn't the hybrid's own, since the model takes its mass and permittivity from the study in r²SCAN.", "The remaining notes are on the crystal's structure and ground state.", "The ground state's two gaps alone don't show whether spin–orbit coupling has inverted the bands."], "caution": "Some of these results are doubtful; see the notes after them.", "values": {"host_band_gap_eV": 1.04, "stable_charges": [1, 0], "transition_levels": [{"charges": "+1/0", "above_valence_band_eV": 1.02, "below_conduction_band_eV": 0.01, "kind": "shallow donor"}]}, "structure": {"cell": {"a": 4.843, "c": 9.762}, "sites": [["Bi", "4e", 0, 0, 0.333], ["Mg", "2a", 0, 0, 0], ["O", "4f", 0.3035, 0.3035, 0], ["O", "8j", 0.3075, 0.3075, 0.3344]], "relaxed_in": "r²SCAN", "starting_structure": "a calculated one from the Materials Project"}, "ground_state": {"method": "r²SCAN", "program": "our DFT code", "energy_above_hull_meV_per_atom": 14, "magnetic_order": "none"}, "notes_on_the_results": {"notes": ["Charges from +1 to −1 were calculated, in a supercell of 72 atoms whose images lie 9.7 Å apart. There, at one mean-value k-point, away from Γ, VASP relaxed eleven defect structures with PBEsol, and then, with r²SCAN, the best at each charge that the defect held. A relaxation stops, often at its first step in the second functional, once it is predicted to gain under 4 meV more in the first or 8 meV in the second, and that gain is counted. One that runs out of steps may have up to 50 meV left. The size correction (after Kumagai and Oba) uses a static permittivity of 12.0 to 16.0 by axis, from our DFT code's perturbation theory with r²SCAN. That functional gives this crystal a direct gap of only 0.10 eV, so the permittivity is a rough one, from a coarse k-mesh that avoids the points of high symmetry.", "VASP then ran HSE06 on two of the defect's structures and on the perfect cell, with the atoms held. Those are the states that were stable in r²SCAN or might become so, and the hybrid hasn't tested any other charge. The valence-band top is the perfect cell's highest level, moved by r²SCAN's step from its k-point to the true top, and the gap of 1.0 eV is HSE06's by our DFT code. These values leave out spin–orbit coupling, which widens the ground state's gap by 0.04 eV.", "As the Fermi level rises through the gap, the defect's charge goes from +1 to 0. (+1/0) is shallow: no deeper state of its electron was found, and a hydrogen-like model with a calculated band mass of 0.18 free-electron masses binds it by roughly 0.012 eV. No negative state was found to be stable in the gap.", "Counting from the valence-band top, the study from r²SCAN's energies, in the same gap, has (+1/0) shallow, about 0.012 eV from the conduction-band bottom by a hydrogen-like model.", "At a charge of +1, it has 1 O at 1.01 Å.", "In HSE06 some of the charge is in a band at a charge of 0, so that state is left out.", "These further numbers aren't settled. A state at a charge of 0 isn't counted, since some of the charge is in a band. If it is counted, then by HSE06's own states, at +1 and 0, (+1/0) lies 0.61 eV inside the conduction band. The energy of so spread an electron depends on the cell. At its one k-point, the perfect crystal's lowest empty level lies 0.84 eV above the conduction-band bottom, and the electron gains up to 0.14 eV by exchange with itself.", "Only its likeliest places were calculated, so a lower one may have been missed. With so narrow a gap in r²SCAN the bands are far from parabolic, so the band mass is rough, and so is a shallow level's depth. Only the nearest neighbours are listed, so longer bonds may be left out.", "In r²SCAN the crystal's bands meet or nearly do, so its step to the valence-band top is rough.", "The remaining notes are on the crystal's structure and ground state.", "In r²SCAN, a gap as narrow as this crystal's is often half the real one, or less."]}, "run_times": {"this_property": ["Our DFT code, HSE06 single point (18 atoms, 64 k-points): 32 s on 16 vCPUs (AMD EPYC).", "Our DFT code, r²SCAN single point with band energies (18 atoms, 72 k-points, bands at 4 k-points): 19 s on 4 vCPUs (Intel Xeon).", "Our DFT code, r²SCAN DFPT permittivity and Born charges with their ground state (18 atoms, 75 k-points): 2.5 min on 16 vCPUs (AMD EPYC).", "Our DFT code, r²SCAN DFPT Γ-point phonons with their ground state (18 atoms, 75 k-points): 15 min on 16 vCPUs (AMD EPYC).", "pydefect, finite-size charge corrections, 12 runs: 3 s each on 4 vCPUs, summing to 36 s.", "Its runs, timed or not, include those on the perfect crystal, and the semilocal search for the defect's structures."]}}